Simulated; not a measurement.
{"formula": "YbCu5", "space_group": "P6/mmm", "property": "Bader charges", "method": {"name": "r²SCAN, with Bader's analysis of the density", "program": "our DFT code", "known_error": "In our tests on over 100 crystals, our DFT code's and VASP's mean charges of an element differed by 0.01 e in the median, and by about 0.3 e at most, in perchlorates, where our DFT code's match a calculation with all the electrons."}, "notes": ["A Bader charge is not an oxidation state: in a salt it's usually smaller, and in an alloy it also counts how the atoms share the space.", "Our own script averages the atoms' charges, and gives any maximum of the density on a bond between two like atoms of a non-metal or metalloid to those atoms.", "Electrons between the atoms, as in an electride, count as an atom's unless the density has a maximum there.", "The values leave out spin–orbit coupling.", "The remaining notes are on the crystal's structure and ground state.", "r²SCAN binds trivalent Yb too weakly, by about 0.6 eV for each Yb atom beyond its usual error, and divalent YbCl₂ by 0.4, in our tests against measurement. It also puts Yb's filled 4f levels too high, which narrows the gap of a compound of divalent Yb or closes it."], "caution": "The crystal's structure or ground state is in some doubt; see the notes after the results.", "structure": {"cell": {"a": 4.999, "c": 4.011}, "sites": [["Yb", "1a", 0, 0, 0], ["Cu", "2c", "1/3", "2/3", 0], ["Cu", "3g", 0.5, 0, 0.5]], "relaxed_in": "r²SCAN", "starting_structure": "a calculated one from the Alexandria database"}, "values": {"mean_charges_e": {"Yb": 1.43, "Cu": -0.29}, "mean_basin_volumes_Å3": {"Yb": 15.8, "Cu": 14.2}}, "ground_state": {"method": "r²SCAN", "program": "our DFT code", "energy_above_hull_meV_per_atom": 0, "magnetic_order": "none"}, "notes_on_the_results": {"notes": ["The remaining notes are on the crystal's structure and ground state.", "Learned potentials relaxed some other structures of this formula and put them higher, and DFT didn't calculate them, so one may still be lower.", "Spin–orbit coupling takes the ground state's density of states at the Fermi level from 0.64 to 1.14 per eV per atom. So large a change may come from a sharp peak, and is then unreliable."]}, "run_times": {"this_property": ["Our DFT code, r²SCAN single point with Bader charges (6 atoms, 1,200 k-points): 36 s on 4 vCPUs (Intel Xeon)."]}}